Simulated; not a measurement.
{"formula": "NpOCl", "space_group": "R-3m", "property": "electric field gradients and quadrupole couplings", "method": {"name": "r²SCAN+rVV10", "program": "dft", "known_error": "In our tests on 74 crystals, none a known magnet or with a U, 83 quadrupole couplings lay typically 10% from the measured ones, but small ones can be far off, and in four salts with nearly degenerate d orbitals Fe's Mössbauer splittings were mostly 1.6 to 3 times too large."}, "notes": ["The gradients are for atoms at rest. Vzz is the tensor's principal value of largest size. A coupling is the size of eQVzz/h, for the isotope's tabulated quadrupole moment Q (Stone, IAEA, INDC(NDS)-0833, 2021).", "Spin–orbit coupling is left out, which can move the gradients at and beside Np. In our tests it moved some heavy elements' by next to nothing, and Bi's in Bi₂Se₃ by over half.", "The gradients are those of the magnetic state, whose order, uneven filling of the orbitals or slight distortion can give a site a gradient or an asymmetry that the structure's symmetry forbids. Where it makes a site's atoms differ, the largest is given. An NQR line leaves out the hyperfine field of that order, which would split it.", "The remaining notes are on the crystal's structure and ground state.", "A partly filled 5f shell has several states in r²SCAN, and a calculation can end in one that is up to 0.1 eV per atom above the lowest, with another gap and another ranking of the magnetic orders.", "The ground state's moments on neptunium are the spins alone, without the orbital moments that spin–orbit coupling brings. The real moments on neptunium, and their order, may be quite different, or they may vanish.", "r²SCAN puts the filled 5f levels of neptunium too high and the empty ones too low, so the real gap may be much wider than r²SCAN's, as it was by 1.5 to 2 eV in our tests of three dioxides.", "With spin–orbit coupling a gap in r²SCAN+rVV10 is usually too narrow, so it needn't be nearer the real one than the gap without.", "r²SCAN+rVV10 can choose the wrong magnetic order, or give one to a crystal that really has none."], "caution": "Some of these results are doubtful; see the notes after them.", "structure": {"cell": {"a": 3.939, "c": 28.328}, "sites": [["Np", "6c", 0, 0, 0.2196], ["O", "6c", 0, 0, 0.1359], ["Cl", "6c", 0, 0, 0.3842]], "relaxed_in": "r²SCAN+rVV10", "starting_structure": "a calculated one from the Open Quantum Materials Database"}, "values": {"sites": {"Np": {"Vzz_1e21_V_per_m2": null}, "O": {"Vzz_1e21_V_per_m2": 0.75, "asymmetry": 0.61, "isotope": "17O", "quadrupole_coupling_size_MHz": 0.462, "highest_NQR_line_MHz": 0.13}, "Cl": {"Vzz_1e21_V_per_m2": 1.04, "asymmetry": 0.29, "Vzz_axis": "at 23° to its shortest bond (to Np)", "isotope": "35Cl", "quadrupole_coupling_size_MHz": 2.05, "highest_NQR_line_MHz": 1.04}}}, "ground_state": {"method": "r²SCAN+rVV10", "program": "dft", "energy_above_hull_meV_per_atom": 100, "magnetic_order": "antiferromagnetic"}, "notes_on_the_results": {"notes": ["In 10²¹ V/m², Vzz comes out as −6.36 (asymmetry 0.88) at Np. That isn't given as a value, since the f shell may be partly filled, and this calculation can't be relied on for which of its orbitals are filled.", "By Löwdin's projections, Cl's p orbital along the axis of Vzz holds 1.78 electrons, and the two across it 1.80 each on average. These counts move charge from anions to cations, so they compare only between sites with like neighbours, and to about 0.03 electron. In our tests an imbalance of under 0.2 electron followed the gradient poorly.", "Where the asymmetry is near 1, Vzz's sign and axis say little.", "The remaining notes are on the crystal's structure and ground state.", "The crystal lies 100 meV per atom above another structure of this formula, one built by analogy with a form of PuOCl, in space group P4/nmm.", "In its magnetic order, a distortion strains the crystal by up to 0.6% and shifts atoms by up to 0.04 Å, which is averaged out in the structure that is given."]}, "run_times": {"this_property": ["r²SCAN+rVV10 single point with electric field gradients (12 atoms, 160 k-points, spin-polarised): 53 s on 16 vCPUs (AMD EPYC).", "r²SCAN+rVV10 single point (12 atoms, 160 k-points, spin-polarised): 4.3 min on 16 vCPUs (Intel Xeon).", "Together these used 83 vCPU-minutes."]}}